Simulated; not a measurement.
{"formula": "CuMoF6", "space_group": "I4/mmm", "property": "effective masses", "method": {"name": "r²SCAN+U without spin–orbit coupling or phonons, as the bare bands' conductivity masses, averaged over each edge's carriers at 300 K", "program": "The DFT code and BoltzTraP2 26.3.1"}, "notes": ["A carrier's mass is the harmonic mean over directions.", "The distance to the next band is the least at one k-point, among the states within 0.1 eV of the edge.", "A density-of-states mass is that of one band with both spins which would hold as many carriers.", "Spin–orbit coupling splits a degenerate valence top, and can make the holes' density-of-states mass lighter.", "The moments are held in their order, which a real crystal may have lost at 300 K. Another order, even of nearly the same energy, can halve or double a heavy mass.", "These masses can depend strongly on the U, and with the same U two codes differed by a quarter in one of our tests. Real carriers in such a crystal may hop as small polarons, which are left out.", "Coordinates of k are in the reciprocal axes of the conventional cell.", "The remaining notes are on the crystal's structure and ground state.", "The gap in r²SCAN+U may be too narrow, but a U on Mo or W can also open a gap in a crystal that is really a metal.", "r²SCAN+U can choose the wrong magnetic order, or give one to a crystal that really has none.", "With a U, an order of the d orbitals can distort a crystal far more than it really does."], "caution": "Some of these results are doubtful; see the notes after them.", "values": {"electron_mass_mₑ": 1.5, "electron_masses_by_direction_mₑ": {"in the ab plane": 2.8, "along c": 0.8}, "electron_density_of_states_mass_mₑ": 1.1, "effective_density_of_conduction_states_at_300_K_per_cm3": 3e+19, "conduction_bottom_at": "Γ", "distance_to_the_next_conduction_band_of_its_spin_eV": 2.39, "distance_to_the_conduction_bottom_of_the_other_spin_eV": 1.37, "hole_mass_mₑ": 5.8, "hole_masses_by_direction_mₑ": {"in the ab plane": 10, "along c": 3.1}, "hole_density_of_states_mass_mₑ": 11, "effective_density_of_valence_states_at_300_K_per_cm3": 9.1e+20, "valence_top_at": "zone-boundary point k = (0, 0, 1)", "distance_to_the_next_valence_band_of_its_spin_eV": 0.0, "distance_to_the_valence_top_of_the_other_spin_eV": 0.24}, "structure": {"cell": {"a": 5.673, "c": 7.774}, "sites": [["Cu", "2a", 0, 0, 0], ["Mo", "2b", 0, 0, 0.5], ["F", "4e", 0, 0, 0.2394], ["F", "8h", 0.2589, 0.2589, 0]], "relaxed_in": "r²SCAN+U (U = 2.7 eV on Mo)", "starting_structure": "a calculated one from the Open Quantum Materials Database"}, "ground_state": {"method": "r²SCAN+U", "program": "dft", "energy_above_hull_meV_per_atom": 38, "magnetic_order": "ferromagnetic"}, "notes_on_the_results": {"notes": ["Two bands of one spin meet at the valence top, to within 5 meV.", "HSE06 puts the valence top at zone-boundary point k = (0.5, 0.5, 0), so the holes' masses may differ from these.", "The gap of these bands, 0.67 eV, is well under HSE06's, 2.12, but HSE06 can overstate the gaps of such compounds, so either may be the nearer.", "The remaining notes are on the crystal's structure and ground state.", "The crystal's relaxation began in space group Fm-3m with 8 atoms in the primitive cell, and didn't keep that symmetry.", "The crystal lies 38 meV per atom above another structure of this formula, one from the Materials Project in space group P-1."], "on_the_method": {"known_error": "We have no test on magnets or on bands as narrow as its holes', whose masses depend strongly on the functional and the U, and whose real carriers often hop as small polarons."}}, "run_times": {"this_property": ["r²SCAN+U single point with band energies, 3 runs (8 atoms, 384 k-points, spin-polarised): from 14 s (bands at 1 k-point) to 20 s (bands at 66 k-points) on 4 vCPUs (AMD EPYC), summing to 54 s.", "r²SCAN+U single point with band energies, 3 runs (8 atoms, 384 k-points, spin-polarised): from 15 s (bands at 277 k-points) to 19 s (bands at 320 k-points) on 16 vCPUs (AMD EPYC), summing to 51 s.", "BoltzTraP2, band interpolation and Boltzmann transport (8 atoms, 4 bands, 357 irreducible k-points): 6 s on 4 vCPUs (AMD EPYC).", "Together these used 18 vCPU-minutes."]}}